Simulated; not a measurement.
{"formula": "Y3Pd2Ag3", "space_group": "P-62m", "property": "plasma frequency and Fermi velocity", "method": {"name": "r²SCAN", "program": "The DFT code and BoltzTraP2 26.3.1", "known_error": "In our tests on 28 metals, its plasma frequencies missed the measured ones by 13% in the median and were mostly too high, most of all in the magnets Fe and FeSn, at 1.7 and 2.6 times the measured."}, "notes": ["BoltzTraP2 interpolated the bands from 120 irreducible k-points. The sums over the Fermi surface are at 300 K, without spin–orbit coupling. The plasma frequency is Drude's, unscreened. All electrons are taken to have one mean free path λ, which isn't calculated. Correlations that make electrons heavier are left out."], "structure": {"cell": {"a": 7.384, "c": 3.688}, "sites": [["Y", "3f", 0.4067, 0, 0], ["Pd", "2d", "1/3", "2/3", 0.5], ["Ag", "3g", 0.7722, 0, 0.5]], "relaxed_in": "r²SCAN", "starting_structure": "a calculated one from the Alexandria database"}, "values": {"plasma_frequency_eV": 3.83, "rms_fermi_velocity_1e5_m_per_s": 4.21, "resistivity_times_mean_free_path_1e-16_ohm_m2": 15.7, "lowest_plasma_frequency_eV": 3.57, "highest_plasma_frequency_eV": 3.95, "resistivity_times_mean_free_path_along_best_axis_1e-16_ohm_m2": 15.3, "resistivity_times_mean_free_path_along_worst_axis_1e-16_ohm_m2": 15.9}, "ground_state": {"method": "r²SCAN", "program": "dft", "energy_above_hull_meV_per_atom": 11, "magnetic_order": "none"}, "notes_on_the_results": {"notes": ["The plasma frequency is 3.95 eV in the ab plane and 3.57 along c, with a root mean square of 3.83. On their own k-mesh, these sums have 0.69 states per eV and atom at the Fermi level.", "The resistivity times λ is 15.9 × 10⁻¹⁶ Ω m² in the ab plane and 15.3 along c, with a harmonic mean of 15.7."]}, "run_times": {"this_property": ["r²SCAN single point with band energies, 2 runs (8 atoms, 297 k-points): 25 s (bands at 56 k-points) and 35 s (bands at 120 k-points) on 4 vCPUs (AMD EPYC).", "r²SCAN single point with band energies (8 atoms, 297 k-points, bands at 320 k-points): 19 s on 16 vCPUs (AMD EPYC).", "BoltzTraP2, band interpolation and Boltzmann transport, 2 runs (8 atoms, 6 bands): 8 s (56 irreducible k-points) and 8 s (120 irreducible k-points) on 4 vCPUs (Intel Xeon).", "Together these used 10 vCPU-minutes."]}}